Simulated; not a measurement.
{"formula": "TaCo2", "space_group": "Fd-3m", "property": "dilute substitutional solute", "of": {"solute": "Sr"}, "method": {"name": "r²SCAN supercell, relaxed in a fixed cell and corrected for its strain", "program": "dft", "known_error": "In pure non-magnetic metals, plain r²SCAN missed 22 measured heats of solution by 0.13 eV on average and up to 0.5, 32 changes of volume by 0.6 Å³ and up to 3.8, with transition metals' the worst, and 18 bindings with a vacancy by 0.07 eV and up to 0.2, and all three heats at saturation were 0.3 to 0.7 eV too high; no compound was checked; no magnet was checked in this functional."}, "notes": ["One atom of Sr took the place of one of Ta or Co in a ferromagnetic supercell of 48 atoms that repeats every 9.6 Å, and the atoms were relaxed in the fixed cell. Each of two unlike sites was calculated.", "The values leave out spin–orbit coupling.", "The remaining notes are on the crystal's structure and ground state.", "A real form can lie above another if it is made at high pressure or temperature. DFT can also misrank two forms, as r²SCAN puts rutile above anatase, and hcp Co above bcc.", "r²SCAN puts the magnetic metals Cr, Fe and Co too low in energy beside many of their compounds, so one that has been made can seem unstable, most of all where that element is among its competing phases.", "r²SCAN can give a metal moments that are too large, or that the real one lacks, and can choose the wrong order."], "caution": "The crystal's structure or ground state is in some doubt; see the notes after the results.", "structure": {"origin_choice": 2, "cell": {"a": 6.754}, "sites": [["Ta", "8a", 0.125, 0.125, 0.125], ["Co", "16d", 0.5, 0.5, 0.5]], "relaxed_in": "r²SCAN", "starting_structure": "a measured one from the Crystallography Open Database"}, "values": {"replaces": "Ta", "heat_of_solution_from_its_element_eV": 3.33, "chemical_potential_of_the_replaced_atom_for_that_heat_from_its_element_eV": -0.41, "heat_of_solution_at_saturation_eV": 3.33, "change_of_volume_Å3_per_solute_atom": 9.0, "solute_moment_μB": -0.1}, "ground_state": {"method": "r²SCAN", "program": "dft", "energy_above_hull_meV_per_atom": 34, "magnetic_order": "ferromagnetic"}, "notes_on_the_results": {"notes": ["Its heat of solution on Ta is 3.33 eV, counted from fcc Sr (space group Fm-3m, ferromagnetic in r²SCAN, unlike the real metal; the moments lower that metal by about 8 meV per Sr atom). By these energies the host lies above a mixture of other phases, and so can't grow in equilibrium. The conditions that those would set stand in for its growth, with a chemical potential, counted from the element at 0 K, of −0.41 eV for Ta. The heat would be 6.49 eV on Co. None of the compounds of Sr that were calculated would form first in that growth, so the heat at saturation is the same. The higher the heat at saturation, the less dissolves. The host lies 34 meV per atom above its competing phases of other formulas, and is taken as level with them for the chemical potentials, which is a convention: setting them by the host and some of those phases could move a heat by many times that much.", "With the Sr on Ta, relaxing moves the nearest atoms: 12 Co by 0.07 Å outwards; 4 Ta by 0.12 Å outwards. The Sr stays on the site, and as nearest neighbours has 12 Co at 2.87 Å and 4 Ta at 3.04 Å. By the cell's stress and the host's bulk modulus, each atom of Sr would swell the crystal by 9.0 Å³, or 70% of a mean atom's volume. For the fixed cell's strain, 0.06 eV has been taken off its energy there. For a large misfit, larger cells changed the heats by up to 0.2 eV in our three tests, and may change them by more. The Sr has a moment of 0.14 μB, against the host's. It changes the crystal's net moment by −3.13 μB.", "On Co the Sr would change the volume by +16.3 Å³, has next to no moment, and has 6 Co at 2.50 Å and 6 Ta at 2.95 Å.", "No site between the atoms was calculated. Each cell was relaxed again after the Sr had been pushed 0.3 Å off its place, so that no symmetry could hold it. That gained no more than 0.02 eV. A lower form may still have been missed. Zero-point motion and the entropy of vibrations are left out.", "The remaining notes are on the crystal's structure and ground state.", "Another structure of this formula, one built by analogy in space group I4/mmm, lies 12 meV per atom below the crystal."]}, "run_times": {"this_property": ["Choice of a supercell: 3 s on 16 vCPUs (AMD EPYC).", "r²SCAN single point (6 atoms, 12×12×12 k-mesh, spin-polarised): 16 s on 4 vCPUs (AMD EPYC).", "r²SCAN single point, 2 runs (6 atoms, 12×12×12 k-mesh, spin-polarised): 26 to 38 s each on 4 vCPUs (Intel Xeon).", "r²SCAN single point, 2 runs (48 atoms, 6×6×6 k-mesh, spin-polarised): 57 to 94 s each on 16 vCPUs (AMD EPYC).", "r²SCAN relaxation in a fixed cell, 6 runs (48 atoms, 3×3×3 k-mesh, spin-polarised): from 24 s (5 steps) to 8.0 min (6 steps) on 16 vCPUs, summing to 16 min.", "Together these used 5.1 vCPU-hours.", "Its runs, timed or not, include those on the perfect crystal, but not any shared ones behind its elements' energies and its competing phases."]}}